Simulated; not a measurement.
{"formula": "LaTa3O9", "space_group": "C2/m", "property": "relaxed structure and formation energy", "method": {"name": "r²SCAN", "program": "dft", "known_error": "On oxides and halides in our tests, it missed measured formation enthalpies by 0.07 eV per atom and volumes by 1% on average. Its competing phases and elements may have used any of our builds. Put on one zero, their energies agreed within 0.13 meV per atom in nine of ten, but about one magnetic run in fifty ended in another state."}, "notes": ["A learned potential took the relaxation's first steps, and DFT finished it. No distortion of lower symmetry was looked for, except any that an order of spins or orbitals brings, so the crystal may be unstable against one.", "The values with spin–orbit coupling rest on a further run, with no atom moved. All the others leave it out.", "The hull is built from a list of measured and predicted phases of these elements, in the same method. Most of those were relaxed by a learned potential and then loosely by DFT, which in a few left the potential's cell as it was.", "In our tests the cohesive energies of 22 transition metals missed by 0.4 eV per atom on average, and a compound carries its elements' errors in proportion.", "A label such as Ta1 counts that element's sites, in the structure's order.", "The formation energy is relative to double hcp La, bcc Ta and O₂ molecules.", "The relaxed crystal is itself among the listed phases, one from the Materials Project.", "The gap in r²SCAN is typically 20 to 30% too narrow, by our tests."], "caution": "Some of these results are doubtful; see the notes after them.", "values": {"formation_energy_eV_per_atom": -3.299, "energy_above_hull_meV_per_atom": 16, "cohesive_energy_eV_per_atom": 7.4, "band_gap_eV": 2.86, "density_g_per_cm3": 7.49, "volume_Å3_per_atom": 14.08, "magnetic_order": "none", "formation_energy_with_spin_orbit_eV_per_atom": -3.296, "band_gap_with_spin_orbit_eV": 2.81, "dimensions_of_bonding": 3, "is_polar": false, "nearest_neighbours_Å": {"Ta–O": 1.89, "La–O": 2.61}, "neighbours": {"La": "12 O at 2.61 to 2.79 Å [LaO₁₂ cuboctahedron]", "Ta1, Ta2 and Ta3": "6 O at 1.89 to 2.12 Å [TaO₆ octahedron, uneven bonds, angles 78 to 99°]", "O1 and O7": "2 Ta at 2.00 to 2.02 Å (165 to 180° apart) and 2 La at 2.66 to 2.79 Å", "O2 and O3": "2 Ta at 1.89 to 1.94 Å (178 to 180° apart)", "O4": "2 Ta at 2.07 and 2.12 Å (169° apart) and 3 La (1 at 2.61 and 2 at 2.77 Å)", "O5 and O6": "2 Ta at 1.93 to 1.98 Å (167 to 168° apart) and 1 La at 2.64 to 2.65 Å"}, "shortest_distances_of_other_pairs_Å": {"La–Ta": 3.42, "Ta–Ta": 3.81, "La–La": 3.89}, "lowest_mixture_of_other_formulas": [{"formula": "LaTa7O19", "space_group": "P-6c2", "share_of_atoms": 0.692, "formation_energy_eV_per_atom": -3.213, "structure_is_from": "the Materials Project"}, {"formula": "LaTaO4", "space_group": "P2_1/c", "share_of_atoms": 0.308, "formation_energy_eV_per_atom": -3.521, "structure_is_from": "the Materials Project"}], "energy_above_that_mixture_meV_per_atom": 8}, "measured": ["Measured on LaTa3O9 (perovskite): band gap 3.87 eV.", "Measured on LaTa3O9 (Pnma): volume 12.11 Å³/atom (diffraction)."], "structure": {"cell": {"a": 16.651, "b": 5.541, "c": 9.689, "beta": 125.02}, "sites": [["La", "4i", 0.1681, 0, 0.0008], ["Ta", "4i", 0.0846, 0, 0.2518], ["Ta", "4i", 0.2473, 0, 0.734], ["Ta", "4i", 0.424, 0, 0.26], ["O", "2a", 0, 0, 0], ["O", "2d", 0, 0.5, 0.5], ["O", "4i", 0.1656, 0, 0.4963], ["O", "4i", 0.3248, 0, 0.0004], ["O", "8j", 0.0091, 0.2406, 0.7673], ["O", "8j", 0.165, 0.2412, 0.233], ["O", "8j", 0.1734, 0.2495, 0.7703]], "relaxed_in": "r²SCAN", "before_relaxation": {"source": "a calculated one from the Materials Project", "space_group": "C2/m", "cell": {"a": 16.665, "b": 5.548, "c": 9.693, "beta": 125}, "sites": [["La", "4i", 0.168, 0, 0.0008], ["Ta", "4i", 0.0845, 0, 0.2521], ["Ta", "4i", 0.2476, 0, 0.7346], ["Ta", "4i", 0.4238, 0, 0.2597], ["O", "2a", 0, 0, 0], ["O", "2d", 0, 0.5, 0.5], ["O", "4i", 0.1649, 0, 0.4966], ["O", "4i", 0.3249, 0, 0], ["O", "8j", 0.0094, 0.2402, 0.7675], ["O", "8j", 0.1651, 0.2408, 0.2336], ["O", "8j", 0.174, 0.2498, 0.7717]]}}, "notes_on_the_results": {"notes": ["Through its 12 O, La shares faces with 2 La and 8 Ta, and corners with 3 La. Through its 6 O, Ta1 shares faces with 2 La, and corners with 6 Ta (Ta–O–Ta 167 to 180°). Through their 6 O, Ta2 and Ta3 each share faces with 3 La, and corners with 6 Ta (Ta–O–Ta 165 to 180°).", "The crystal lies 16 meV per atom above another structure of this formula, one built by analogy with a form of PrTa₃O₉, in space group P2_1/m. That structure has a formation energy of −3.315 eV per atom and 13.2 Å³ per atom, and is listed with 26 atoms in its primitive cell. On its own mesh of k-points, that structure's gap is 3.7 eV in r²SCAN.", "Another structure of this formula, a measured one (COD 1540895) in space group Pnma, lies 12 meV per atom below the crystal.", "No moments survive from a start with parallel spins.", "Whether the band gap is direct is left open, since the calculated cell is nearly 3 copies of a smaller one, whose bands it folds together."]}, "run_times": {"relaxation_and_ground_state": ["The learned potential PET-MAD, first guess at the structure, which DFT may not use (26 atoms): 18 s on 4 vCPUs (AMD EPYC).", "r²SCAN single point, 2 runs (26 atoms): 12 s (120 k-points) and 13 s (36 k-points, spin-polarised) on 16 vCPUs (AMD EPYC).", "r²SCAN single point (26 atoms, 24 k-points): 10 s on 4 vCPUs (AMD EPYC).", "r²SCAN relaxation (26 atoms, 36 k-points, 5 steps): 12 s on 16 vCPUs (AMD EPYC).", "r²SCAN single point with band energies, 2 runs (26 atoms, 36 k-points): 11 s (bands at 52 k-points) and 13 s (bands at 74 k-points) on 16 vCPUs (AMD EPYC).", "r²SCAN+SOC single point with band energies (26 atoms, 24 k-points, bands at 12 k-points): 17 s on 16 vCPUs (AMD EPYC).", "Together these used 23 vCPU-minutes."]}}